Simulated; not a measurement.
{"formula": "Si2TeSe3", "space_group": "Cm", "property": "surface energy and band edges", "of": {"face": "(2 0 -1)", "terminations": ["Se, with Te at 1.22 Å beneath it as cut", "Se, with Se at 1.33 Å and 2 Si at 1.74 Å beneath it as cut"]}, "method": {"name": "r²SCAN+rVV10 on a slab, with HSE06 for the band edges that are marked so", "program": "dft", "known_error": "In our tests on ten faces, ionisation energies were on average 0.4 eV off in HSE06 and 0.8 in r²SCAN, and up to 1.1 and 1.7 too low (MgO), and seven faces' affinities 0.3 and 0.4 eV off on average, and up to 0.9 and 1.2; the surface energy is untested."}, "notes": ["Layers, chains or molecules can stay where the learned potential left them, with forces under the limit, so the outer atoms' moves are unsure.", "The cut breaks no bond between nearest neighbours.", "The slab's two sides differ, so its energy and stress are their means, and any pair of numbers is in the order of the terminations.", "The slab is bare and stoichiometric. A learned potential (PET-OMat) chose its cut and starting positions, from which r²SCAN+rVV10 relaxed it, with its middle held. A reconstruction may have been missed.", "The values leave out spin–orbit coupling.", "The remaining notes are on the crystal's structure and ground state.", "The gap in r²SCAN+rVV10 is typically 20 to 30% too narrow, by our tests."], "values": {"mean_surface_energy_J_per_m2": 0.12, "ionisation_energy_eV": [5.57, 5.77], "electron_affinity_eV": [4.07, 4.28], "ionisation_energy_hse06_eV": [5.89, 6.09], "electron_affinity_hse06_eV": [3.83, 4.04], "mean_tensile_surface_stress_averaged_over_directions_N_per_m": -0.1, "outer_atoms_move_out_from_slab_middle_A": [{"Se": 0.02}, {"Se": -0.01}]}, "structure": {"cell": {"a": 11.356, "b": 5.985, "c": 6.254, "beta": 122.02}, "sites": [["Si", "4b", 0, 0.2455, 0], ["Te", "2a", 0.3642, 0, 0.6309], ["Se", "2a", 0.1269, 0, 0.9208], ["Se", "2a", 0.6197, 0, 0.3191], ["Se", "2a", 0.88, 0, 0.0957]], "relaxed_in": "r²SCAN+rVV10", "starting_structure": "a calculated one from the Open Quantum Materials Database", "slab": {"atoms": 24, "thickness_A": 20.7, "surface_cell": {"a": 5.99, "b": 6.53, "gamma": 62.7}}}, "ground_state": {"method": "r²SCAN+rVV10", "program": "dft", "energy_above_hull_meV_per_atom": 31, "magnetic_order": "none"}, "run_times": {"this_property": ["The learned potential PET-OMat, first guess at the structure, which DFT may not use (6 atoms): 8 s on 4 vCPUs (AMD EPYC).", "The learned potential PET-OMat, screening and relaxations of candidate slabs, 5 runs (at most 128 atoms): from 37 s (1 face) to 1.9 min (13 faces) on 16 vCPUs, summing to 5.0 min.", "r²SCAN+rVV10 single point, 4 runs (16 k-points, cell with vacuum): from 15 s (24 atoms) to 28 s (30 atoms) on 16 vCPUs (AMD EPYC), summing to 75 s.", "r²SCAN+rVV10 single point, 5 runs: from 17 s (6 atoms, 80 k-points) to 50 s (18 atoms, 16 k-points, cell with vacuum) on 4 vCPUs (AMD EPYC), summing to 2.2 min.", "r²SCAN+rVV10 relaxation in a fixed cell, 2 runs (9 k-points, cell with vacuum): 16 s (24 atoms, 3 steps) and 23 s (18 atoms, 7 steps) on 16 vCPUs (AMD EPYC).", "r²SCAN+rVV10 single point with band energies (24 atoms, 16 k-points, bands at 26 k-points, cell with vacuum): 45 s on 16 vCPUs (AMD EPYC).", "r²SCAN+rVV10 single point with band energies, 2 runs (6 atoms, bands at 1 k-point): 13 s (48 k-points) and 18 s (100 k-points) on 4 vCPUs (AMD EPYC).", "HSE06 single point with band energies (6 atoms, 100 k-points, bands at 2 k-points): 29 s on 16 vCPUs (AMD EPYC).", "HSE06 single point (18 atoms, 9 k-points, cell with vacuum): 3.9 min on 16 vCPUs (AMD EPYC).", "r²SCAN+rVV10 single point, 5 runs (cell with vacuum): from 20 s (30 atoms, 9 k-points) to 34 s (42 atoms, 12 k-points) on 16 vCPUs (AMD EPYC), summing to 2.3 min.", "r²SCAN+rVV10 single point, 2 runs (6 atoms): 9 s (96 k-points) and 10 s (72 k-points) on 4 vCPUs (AMD EPYC).", "r²SCAN+rVV10 relaxation in a fixed cell, 2 runs (9 k-points, cell with vacuum): 33 s (30 atoms, 5 steps) and 67 s (42 atoms, 6 steps) on 16 vCPUs (AMD EPYC).", "r²SCAN+rVV10 single point with band energies (42 atoms, 8 k-points, bands at 18 k-points, cell with vacuum): 71 s on 16 vCPUs (AMD EPYC).", "HSE06 single point (30 atoms, 9 k-points, cell with vacuum): 2.3 min on 16 vCPUs (AMD EPYC).", "Together these used 5.4 vCPU-hours.", "These runs were for 5 cuts of its faces together."]}}